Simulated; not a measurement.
{"material": "amorphous SiO₂/largely crystalline HfO₂ with an oxide layer of 75% B and 25% Ce", "family": "dipole layers between amorphous silica and largely crystalline hafnia", "design": {"dopant": "B", "codopant": "Ce", "share": 25}, "added_cations_1e14_per_cm2": {"B": 5.44, "Ce": 1.81}, "method": "Learned potentials made this structure. NEP89 quenched the two films, and PET-MAD relaxed them, and then, with every mass set to 25 u, melted the middle of the stack at 5000 K, held it at 3200 K for 4.5 ps, cooled it to 1400 K in 9 ps and then to 100 K, and relaxed it. r²SCAN at 500 eV (PAW, Γ point, dipole correction) then relaxed it for up to 12 steps, towards 0.12 eV/Å. Atoms tagged 0 stayed where the potentials put them, and those tagged 2 moved as one body. The undoped stacks' and crystalline oxides' values were calculated beforehand in the DFT code, with the same PAW files. A threshold shift is the vacuum step of a blank, which is the same stack with a layer of HfO₂, less this stack's.", "check_against_measurements": "This method missed its check: for six elements, differences between mean shifts were 0.32 V off, where 0.25 was allowed and predicting no change gives 0.44. That supports a large change's direction, and not its size. The other quantities are unchecked. No measured shift was compared for B. No measured shift was compared for Ce.", "limits": "There is no silicon channel, gate metal or fixed charge, and the layer was put at the interface by hand. The potentials have no explicit long-range electrostatics. PET-MAD's energies favour large dipoles more than r²SCAN's do, so it probably exaggerates differences between layers. The slab's free faces can set its gap. The melt's height is fixed by an assumed volume for each oxide, which the added thickness mostly repeats.", "note": "This is one small glass. Its step scatters from glass to glass by 0.6 to 1.2 V, depending on the layer, so only the mean of many is a prediction. A state's shares are as the DFT code divides it among the atoms, and another division would give other shares.", "zero_of_the_shifts": "The blank only adds HfO₂ to HfO₂, which should shift nothing, yet its vacuum step lies 0.26 ± 0.05 V from that of the stack with no layer, for an unknown cause. So the zero of these shifts is unsure by about that much, and those from the blank were mostly more negative than the measured ones.", "threshold_shift_of_all_cells_V": {"mean": -0.508, "standard_error": 0.073, "cells": 122, "mean_from_the_stack_with_no_layer": -0.241}, "r2SCAN": {"vacuum_step_hafnia_less_silica_eV": -0.968, "slab_gap_eV": 1.208, "highest_filled_state_shares": {"Si": 0.0, "O": 0.94, "Hf": 0.06, "B": 0.0, "Ce": 0.0}, "lowest_empty_state_shares": {"Si": 0.0, "O": 0.03, "Hf": 0.0, "B": 0.0, "Ce": 0.97}, "threshold_shift_V": -0.638, "largest_force_left_eV_per_angstrom": 0.097, "dopants": {"B": {"effective_coordination_number": 2.94, "oxygen_bond_angstrom": 1.372, "share_of_its_oxygens_on_Si": 0.44, "share_of_its_oxygens_on_Hf": 0.5}, "Ce": {"effective_coordination_number": 3.04, "oxygen_bond_angstrom": 2.062, "share_of_its_oxygens_on_Si": 0.5, "share_of_its_oxygens_on_Hf": 0.33}}, "Si_O_Si_bridges": 40, "oxygens_on_one_Si": 16, "O_O_bonds": 0}, "structure_from_the_learned_potentials": {"cell_angstrom": [10.5, 10.5, 29.0], "elements": "Si Si O O Si O O Si O Si Si Si O O O O Si Si O O O O Si O O O O O Si O Si O O O O O Si O Si O Si O O O O O O O O O Si O Si Si Si Si O Si O O O O O Si Si O O O O O O Si O Hf O Hf O O O O O O O O O Hf O Hf Hf O O O O O O Hf Hf O Hf Hf O O O O O O Hf Hf O Hf Hf Hf O O Hf O Hf O O Hf O Hf O O Hf Hf O Hf O O O O O O Hf O O O O Hf O Hf O O B O B B O Ce B O O O O B O B O O O Ce O O O", "tags": "011000010001101000101101010110100101011010111000000101110001111011010101222121111121211212211212111121122221112122212222222212112221112211221111111111111111111111111", "positions_angstrom": [[4.136, 7.156, 6.354], [8.382, 9.014, 16.634], [6.146, 2.65, 12.851], [8.192, 3.64, 8.672], [0.783, 10.255, 6.006], [3.46, 0.611, 9.038], [5.888, 6.121, 8.572], [2.835, 6.434, 10.77], [10.328, 5.417, 7.95], [1.398, 2.364, 6.499], [1.23, 7.497, 5.925], [7.474, 5.403, 12.35], [8.141, 8.99, 11.178], [1.045, 3.868, 6.075], [2.538, 2.759, 10.041], [9.166, 0.664, 8.871], [3.33, 0.616, 7.43], [4.938, 7.411, 8.969], [5.982, 5.96, 12.472], [4.761, 0.127, 6.891], [6.042, 0.312, 11.609], [7.651, 4.398, 13.704], [5.347, 4.935, 7.55], [3.251, 0.716, 11.632], [4.253, 4.158, 8.459], [8.554, 6.608, 12.204], [7.31, 9.97, 7.107], [1.522, 6.5, 9.804], [9.209, 7.75, 11.242], [4.71, 5.647, 6.234], [8.451, 3.282, 10.198], [0.608, 2.029, 7.88], [0.932, 1.259, 5.37], [1.024, 0.66, 10.101], [3.703, 7.352, 7.912], [3.51, 4.957, 10.803], [5.804, 9.42, 7.175], [5.07, 2.716, 10.511], [1.252, 6.724, 15.301], [8.168, 1.87, 6.725], [10.454, 1.553, 9.291], [9.794, 10.191, 6.602], [7.518, 1.219, 17.827], [7.585, 2.011, 10.649], [2.705, 6.869, 12.304], [0.265, 6.257, 5.481], [1.03, 7.616, 7.554], [5.348, 8.243, 6.107], [2.071, 10.156, 7.024], [5.714, 8.797, 8.679], [7.937, 3.423, 7.098], [10.0, 2.796, 10.243], [8.584, 0.428, 7.349], [2.557, 1.156, 10.256], [3.874, 3.664, 9.95], [0.588, 8.927, 13.304], [6.418, 3.913, 6.922], [10.377, 4.962, 6.388], [2.784, 7.264, 5.497], [4.163, 7.397, 10.377], [0.08, 8.164, 11.96], [1.442, 7.968, 14.29], [9.863, 9.586, 14.054], [0.256, 6.779, 8.719], [6.17, 1.923, 11.38], [7.912, 4.496, 11.08], [2.973, 2.084, 6.801], [9.559, 7.34, 9.671], [0.846, 8.879, 5.154], [6.792, 5.991, 16.319], [8.918, 4.305, 6.144], [7.206, 9.779, 12.235], [3.532, 0.281, 23.781], [10.152, 7.279, 22.318], [6.018, 2.03, 22.018], [8.756, 5.731, 15.963], [6.015, 5.528, 22.025], [4.536, 8.892, 18.181], [5.005, 3.977, 20.033], [3.836, 9.624, 13.278], [1.861, 1.745, 18.751], [1.468, 0.372, 16.417], [0.766, 9.027, 22.026], [7.014, 8.776, 17.512], [0.764, 5.53, 22.031], [0.343, 7.63, 18.516], [1.558, 10.105, 12.78], [2.239, 2.03, 23.41], [8.476, 2.044, 16.214], [8.78, 3.778, 23.786], [8.741, 2.034, 21.822], [4.861, 7.874, 15.364], [2.396, 3.905, 19.796], [3.494, 2.036, 21.826], [1.907, 4.591, 17.247], [10.151, 3.779, 22.315], [0.818, 3.503, 18.502], [9.791, 7.109, 20.192], [8.67, 5.484, 19.693], [8.271, 1.597, 19.71], [6.016, 9.028, 22.022], [8.151, 10.291, 15.637], [7.411, 3.544, 19.799], [3.492, 9.027, 21.829], [3.53, 3.779, 23.784], [8.738, 5.528, 21.83], [2.238, 5.528, 23.414], [3.346, 8.806, 19.739], [1.184, 7.344, 16.799], [5.789, 0.117, 18.346], [2.237, 9.028, 23.413], [0.441, 0.314, 18.273], [8.78, 0.282, 23.776], [8.779, 7.279, 23.788], [7.486, 9.027, 23.41], [4.184, 0.197, 20.087], [10.154, 0.279, 22.309], [6.339, 3.778, 23.836], [3.489, 5.528, 21.828], [7.488, 2.03, 23.406], [3.529, 7.278, 23.783], [4.904, 0.28, 22.312], [6.341, 0.281, 23.836], [1.089, 3.777, 23.842], [3.469, 5.612, 19.663], [7.486, 5.528, 23.413], [6.635, 5.609, 19.204], [3.606, 2.148, 19.654], [1.091, 0.28, 23.836], [1.089, 7.281, 23.846], [6.338, 7.28, 23.838], [6.852, 2.524, 15.037], [9.934, 2.042, 17.932], [4.824, 1.877, 18.224], [4.901, 3.779, 22.31], [8.74, 9.025, 21.828], [2.051, 6.954, 19.503], [1.526, 9.329, 19.037], [0.766, 2.031, 22.022], [4.901, 7.277, 22.312], [6.324, 8.807, 13.174], [5.564, 7.287, 17.042], [4.576, 7.217, 20.226], [10.047, 3.988, 19.999], [2.855, 5.434, 16.722], [9.54, 1.408, 14.699], [2.353, 0.826, 15.632], [2.877, 10.288, 12.586], [6.868, 0.352, 20.07], [4.548, 7.394, 13.326], [6.318, 4.348, 19.622], [9.959, 0.498, 20.076], [9.519, 6.033, 17.937], [3.239, 1.29, 14.875], [3.922, 5.839, 17.566], [8.994, 0.154, 14.324], [5.397, 0.132, 16.281], [6.92, 3.212, 13.872], [0.018, 5.783, 14.944], [8.818, 7.737, 15.83], [2.725, 5.909, 15.433], [5.452, 0.37, 14.426], [8.941, 3.876, 16.559], [9.646, 9.285, 17.723], [7.949, 0.298, 13.267]]}, "structure_after_r2SCAN": {"cell_angstrom": [10.5, 10.5, 29.0], "elements": "Si Si O O Si O O Si O Si Si Si O O O O Si Si O O O O Si O O O O O Si O Si O O O O O Si O Si O Si O O O O O O O O O Si O Si Si Si Si O Si O O O O O Si Si O O O O O O Si O Hf O Hf O O O O O O O O O Hf O Hf Hf O O O O O O Hf Hf O Hf Hf O O O O O O Hf Hf O Hf Hf Hf O O Hf O Hf O O Hf O Hf O O Hf Hf O Hf O O O O O O Hf O O O O Hf O Hf O O B O B B O Ce B O O O O B O B O O O Ce O O O", "tags": "011000010001101000101101010110100101011010111000000101110001111011010101222121111121211212211212111121122221112122212222222212112221112211221111111111111111111111111", "positions_angstrom": [[4.136, 7.156, 6.354], [8.145, 8.865, 16.494], [6.192, 2.784, 12.844], [8.192, 3.64, 8.672], [0.783, 10.255, 6.006], [3.46, 0.611, 9.038], [5.888, 6.121, 8.572], [2.808, 6.452, 10.761], [10.328, 5.417, 7.95], [1.398, 2.364, 6.499], [1.23, 7.497, 5.925], [7.533, 5.497, 12.296], [8.07, 9.083, 11.128], [1.045, 3.868, 6.075], [2.538, 2.75, 10.04], [9.166, 0.664, 8.871], [3.33, 0.616, 7.43], [4.938, 7.411, 8.969], [6.026, 6.0, 12.356], [4.761, 0.127, 6.891], [5.989, 0.422, 11.616], [7.688, 4.535, 13.706], [5.347, 4.935, 7.55], [3.171, 0.706, 11.666], [4.253, 4.158, 8.459], [8.571, 6.727, 12.147], [7.31, 9.97, 7.107], [1.496, 6.504, 9.806], [9.183, 7.874, 11.169], [4.71, 5.647, 6.234], [8.503, 3.312, 10.195], [0.608, 2.029, 7.88], [0.932, 1.259, 5.37], [1.023, 0.633, 10.081], [3.703, 7.352, 7.912], [3.466, 4.973, 10.799], [5.804, 9.42, 7.175], [5.063, 2.788, 10.544], [1.031, 6.631, 15.194], [8.168, 1.87, 6.725], [10.46, 1.542, 9.283], [9.794, 10.191, 6.602], [7.125, 1.222, 17.693], [7.599, 2.069, 10.662], [2.662, 6.899, 12.286], [0.265, 6.257, 5.481], [1.03, 7.616, 7.554], [5.348, 8.243, 6.107], [2.071, 10.156, 7.024], [5.714, 8.797, 8.679], [7.937, 3.423, 7.098], [10.033, 2.793, 10.235], [8.584, 0.428, 7.349], [2.546, 1.147, 10.254], [3.849, 3.685, 9.948], [0.472, 8.969, 13.305], [6.418, 3.913, 6.922], [10.377, 4.962, 6.388], [2.784, 7.264, 5.497], [4.149, 7.401, 10.373], [0.047, 8.343, 11.862], [1.256, 7.916, 14.237], [9.698, 9.548, 14.043], [0.256, 6.779, 8.719], [6.187, 2.028, 11.39], [8.04, 4.545, 11.092], [2.973, 2.084, 6.801], [9.547, 7.405, 9.622], [0.846, 8.879, 5.154], [6.657, 5.68, 16.328], [8.918, 4.305, 6.144], [7.144, 9.853, 12.21], [3.192, 0.064, 23.656], [9.812, 7.062, 22.192], [5.678, 1.812, 21.892], [8.606, 5.585, 15.859], [5.675, 5.311, 21.9], [4.326, 8.684, 18.078], [4.67, 3.778, 19.886], [3.752, 9.62, 13.302], [1.524, 1.636, 18.536], [1.298, 0.215, 16.309], [0.426, 8.81, 21.9], [6.805, 8.609, 17.402], [0.424, 5.313, 21.906], [0.049, 7.473, 18.448], [1.469, 10.182, 12.92], [1.899, 1.813, 23.284], [8.331, 2.02, 16.242], [8.44, 3.561, 23.661], [8.401, 1.817, 21.697], [4.804, 7.533, 15.328], [2.01, 3.712, 19.694], [3.154, 1.819, 21.7], [1.689, 4.525, 17.216], [9.811, 3.562, 22.189], [0.419, 3.375, 18.266], [9.49, 6.912, 20.099], [8.337, 5.317, 19.582], [7.992, 1.416, 19.592], [5.676, 8.811, 21.897], [7.95, 10.228, 15.586], [7.079, 3.379, 19.691], [3.152, 8.81, 21.704], [3.19, 3.561, 23.659], [8.398, 5.311, 21.704], [1.898, 5.311, 23.289], [3.098, 8.596, 19.614], [0.848, 7.197, 16.703], [5.491, -0.033, 18.226], [1.897, 8.81, 23.288], [0.205, 0.118, 18.187], [8.44, 0.064, 23.651], [8.439, 7.062, 23.662], [7.147, 8.81, 23.285], [3.9, 0.01, 19.962], [9.815, 0.062, 22.184], [5.999, 3.56, 23.71], [3.149, 5.311, 21.702], [7.148, 1.813, 23.281], [3.189, 7.061, 23.657], [4.564, 0.062, 22.186], [6.001, 0.064, 23.71], [0.749, 3.56, 23.716], [3.094, 5.384, 19.53], [7.146, 5.31, 23.287], [6.292, 5.438, 19.058], [3.237, 1.966, 19.514], [0.752, 0.063, 23.71], [0.749, 7.064, 23.72], [5.998, 7.062, 23.713], [6.82, 2.742, 15.065], [9.559, 1.766, 17.942], [4.417, 1.661, 18.056], [4.561, 3.561, 22.185], [8.401, 8.808, 21.702], [1.748, 6.79, 19.38], [1.272, 9.168, 18.96], [0.427, 1.814, 21.897], [4.561, 7.06, 22.186], [6.239, 8.897, 13.139], [5.443, 7.008, 17.066], [4.255, 6.978, 20.105], [9.707, 3.813, 19.821], [2.631, 5.34, 16.646], [9.421, 1.353, 14.778], [2.199, 0.74, 15.593], [2.778, 10.307, 12.643], [6.611, 0.129, 19.897], [4.529, 7.377, 13.285], [5.979, 4.171, 19.499], [9.67, 0.267, 19.974], [9.145, 6.0, 17.849], [3.101, 1.264, 14.887], [3.717, 5.702, 17.473], [8.851, 0.128, 14.344], [5.198, -0.112, 16.119], [6.922, 3.364, 13.875], [-0.188, 5.703, 14.751], [8.494, 7.58, 15.634], [2.487, 5.819, 15.363], [5.328, 0.442, 14.352], [9.254, 3.776, 16.648], [9.411, 9.12, 17.564], [7.866, 0.369, 13.253]]}, "run_times": ["melt and quench of 2 cells with the learned potential PET-MAD, 64 runs (165 atoms): 2,127 to 4,550 s each on 4 vCPUs (AMD EPYC, Intel Xeon).", "r²SCAN relaxation, 126 runs (165 atoms): 375 to 9,217 s each on 16 vCPUs (AMD EPYC, Intel Xeon).", "HSE06 single point, 3 runs (165 atoms): 893 to 955 s each on 16 vCPUs (Intel Xeon).", "r²SCAN relaxation, with no result as it passed its time limit: 21,604 s on 16 vCPUs (Intel Xeon)."]}